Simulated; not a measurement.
{"formula": "OsSe2", "space_group": "Pa-3", "property": "phonon-limited electrical resistivity", "method": {"name": "An attempt at harmonic phonons and their coupling to the electrons by linear response in PBEsol, with spin–orbit coupling, and then at the Boltzmann equation, whose result our own script scales to the converged plasma energy", "program": "dft", "known_error": "In our tests on 16 heavy metals it gave 0.6 to 1.3 times the measured resistivities, and typically 0.85 times. Those runs had passed the checks that this one failed."}, "notes": ["The second relaxation has no spin–orbit coupling.", "It's in PBEsol since we don't run r²SCAN's linear response with spin–orbit coupling."], "caution": "Some of these results are doubtful; see the notes after them.", "values": {"resistivity_300K_microohm_cm": null}, "structure": {"cell": {"a": 5.976}, "sites": [["Os", "4a", 0, 0, 0], ["Se", "8c", 0.3784, 0.3784, 0.3784]], "relaxed_in": "r²SCAN", "starting_structure": "a measured one from the Crystallography Open Database"}, "ground_state": {"method": "r²SCAN", "program": "dft", "energy_above_hull_meV_per_atom": 0, "magnetic_order": "none"}, "notes_on_the_results": {"notes": ["No value is given. It is a semimetal or a poor metal, with a plasma energy of 0.7 eV in PBEsol, whose few carriers depend too much on the functional and the mesh.", "The run for the linear response has 5.4 times as many states at the Fermi level as the ground state's, so its coupling could be that of another state. Relaxed again, its volume is 2.0% smaller. The run's numbers follow all the same. They may be far off.", "The DFT code relaxed the crystal again in PBEsol, where its volume is 2.0% smaller. Linear response gave its harmonic phonons and their coupling to the electrons, with spin–orbit coupling, on a mesh that stands for a supercell 12 Å wide. The electrons' smearing of 0.4 eV, with which the phonons were calculated, can hide a weak charge-density wave. For the sums over the Fermi surface, the phonons and their coupling were interpolated onto a much denser mesh.", "By the Boltzmann equation, phonons give a perfect crystal 82.9 μΩ cm at 300 K.", "Carriers, in PBEsol: a plasma energy of 0.67 eV, 0.11 states per eV per atom at the Fermi level, and a root mean square speed of 0.17 × 10⁶ m/s.", "Scattering: λ = 0.06, and λ_tr = 0.09 with each collision counted by how much it turns the current. Half of λ_tr comes from phonons under 27.6 meV. The lifetime, by Drude's formula, is 132 fs.", "In μΩ cm, the resistivity is 1207 λ_tr over the square of the plasma energy in eV, times 0.92 for how fully 300 K excites the phonons, and times 0.37 for the rest: the current favours the states that scatter least, and the bands change within kT of the Fermi level. With only the temperature and the phonons' excitation changed, as in Ziman's formula, it rises by 0.385% per K at 300 K, and falls to 8.78 μΩ cm at 77 K, where that formula errs high. Half of the resistivity at 77 K comes from phonons under 19.8 meV.", "The mean free path, weighted by the current, is 74.5 nm. A square wire 8 nm wide along an edge of the cubic cell would have 542 μΩ cm, if its walls scatter every electron diffusely. Wires in other directions may differ: in our two tests on cubic metals, they gave up to 7% more in NiAl, and about twice as much in ReO₃.", "By Drude's formula, the resistivity is scaled from the plasma energy on the Fermi surface's mesh to the converged one. The mean free path isn't scaled, and its change with the mesh isn't given. With an eighth of the points on the mesh for the Fermi surface, the resistivity comes out 6% lower, and the wire's differs by 6%. The density of states on the mesh for the Fermi surface is 17% above the converged one, so λ is probably about as much too high. The figure that is given for the states at the Fermi level is the converged one, and not the mesh's. The phonons' own mesh wasn't refined.", "The remaining notes are on the crystal's structure and ground state.", "The ground state's bands, in r²SCAN, touch or overlap only slightly, and that functional can close a real gap.", "Spin–orbit coupling takes the ground state's density of states at the Fermi level from 0.02 to 0.20 per eV per atom."]}, "run_times": {"this_property": ["PBEsol single point, 2 runs (12 atoms): 9 s (54 k-points) and 16 s (432 k-points) on 4 vCPUs (Intel Xeon).", "PBEsol relaxation (12 atoms, 250 k-points, 5 steps): 17 s on 4 vCPUs (Intel Xeon).", "PBEsol+SOC DFPT electron–phonon coupling with its ground state, Boltzmann resistivity and Eliashberg equations (12 atoms, 6×6×6 k-mesh, 2×2×2 q-mesh, 14×14×14 fine k- and q-mesh): 3.1 h on 60 vCPUs (AMD EPYC).", "Together these used 185 vCPU-hours."]}}